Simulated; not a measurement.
{"formula": "Mn3Sb2O4Br4", "space_group": "Cmce", "property": "Mössbauer parameters", "of": {"nucleus": "121Sb"}, "method": {"name": "r²SCAN+rVV10", "program": "dft", "known_error": "In our tests its isomer shifts missed 16 measured ones by 0.5 mm/s on average, and its quadrupole couplings missed 83 measured ones of various elements, three of them Sb's, by 10% in the median."}, "notes": ["The parameters are for atoms at rest. Velocities are for the γ ray of 37.13 keV. They are calculated without the U, on the structure and in the magnetic order that r²SCAN+U+rVV10 gave. The coupling is eQVzz, for the ground level's tabulated quadrupole moment Q of −543 mb (Stone, IAEA, INDC(NDS)-0833, 2021).", "The hyperfine field rests on the calculated magnetic order, leaves out its orbital and dipolar parts, and isn't given as a value. At Sb in Pd₂MnSb it was 15% too large (Phys. Rev. C 13, OSTI 7362589).", "The isomer shift is against InSb, from the density at the nucleus by a straight line that is fitted to the measured shifts of 16 sites. In our tests that line put InSb itself at +0.47 mm/s, and not at zero. How well it ranks similar crystals hasn't been tested.", "Spin–orbit coupling is left out, which can move the gradients at and beside Sb. In our tests it moved some heavy elements' by next to nothing, and Bi's in Bi₂Se₃ by over half.", "The gradients are those of the magnetic state, whose order, uneven filling of the orbitals or slight distortion can give a site a gradient or an asymmetry that the structure's symmetry forbids.", "The remaining notes are on the crystal's structure and ground state.", "In our tests on oxides, the gap in r²SCAN with a U missed measured ones by 0.5 eV on average, and was about as often too wide as too narrow.", "r²SCAN+U+rVV10 can choose the wrong magnetic order, or give one to a crystal that really has none."], "values": {"sites": {"Sb": {"isomer_shift_mm_per_s": -3.87, "quadrupole_coupling_mm_per_s": 17.7, "Vzz_1e21_V_per_m2": -40.4, "asymmetry": 0.57, "Vzz_axis": "at 47° to its shortest bond (to O)", "contact_hyperfine_field_T": null}}}, "structure": {"cell": {"a": 6.467, "b": 12.47, "c": 14.632}, "sites": [["Mn", "4a", 0, 0, 0], ["Mn", "8e", 0.25, 0.0121, 0.25], ["Sb", "8f", 0, 0.1124, 0.4473], ["O", "8d", 0.308, 0, 0], ["O", "8f", 0, 0.0457, 0.3275], ["Br", "8f", 0, 0.1279, 0.838], ["Br", "8f", 0, 0.1656, 0.1217]], "relaxed_in": "r²SCAN+U+rVV10 (U = 1.7 eV on Mn)", "starting_structure": "a guess, made by putting other elements into another crystal's structure, and relaxing or resizing it with learned potentials"}, "ground_state": {"method": "r²SCAN+U+rVV10", "program": "dft", "energy_above_hull_meV_per_atom": 23, "magnetic_order": "antiferromagnetic"}, "notes_on_the_results": {"notes": ["At Sb the calculation gives a contact hyperfine field of size 1.6 T.", "By Löwdin's projections, Sb's valence shell holds 1.73 s and 1.89 p electrons, of which the p orbital along the axis of Vzz holds 0.85 electrons, and the two across it 0.52 each on average. These counts move charge from anions to cations, so they compare only between sites with like neighbours, and to about 0.03 electron. In our tests such counts followed large changes of a gradient, but not always those of about 10%. In a few test crystals an s electron was worth about −19 mm/s of shift, and a p electron +1."]}, "run_times": {"this_property": ["r²SCAN+rVV10 single point, 2 runs (26 atoms, spin-polarised): 18 s (16 k-points) and 50 s (80 k-points) on 16 vCPUs (Intel Xeon).", "r²SCAN+rVV10 single point with electric field gradients (26 atoms, 80 k-points, spin-polarised): 59 s on 16 vCPUs (AMD EPYC).", "r²SCAN+rVV10 single point (26 atoms, 80 k-points, spin-polarised): 3.9 min on 16 vCPUs (Intel Xeon).", "Together these used 95 vCPU-minutes."]}}